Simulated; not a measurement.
{"series": "ZnO with 2 X on cation sites and 1 cation vacancy, in a cell of 48 formula units, stress-free", "what_changes": "the element X", "about": "These values are gathered from the members' own records, and the series may have further members that aren't given here. A pair of members is compared in the methods that have both. The methods disagree on it if two put it in opposite orders, each by more than any stated margin, and it's otherwise too close to tell if one is within that margin. Signs are counted likewise. A percentage is null where the mean size is within the margin. Agreement between methods doesn't show that they're right.", "quantities": [{"quantity": "the rock salt phase's energy over the wurtzite phase's, in meV per formula unit", "methods_and_checks": ["DFT, from structures that the learned potential PET-MAD proposed. Each semilocal functional has its own relaxations, and any other method is a single point on those of r²SCAN+rVV10. Rock salt's cations are always quasi-random. The nearest checks against measurements follow, for r²SCAN+rVV10. The dopant's share past which rock salt is lower than wurtzite, against where it first appears in films: 33% off on 4 values (mark 25%). This missed our marks. It's 49% against 35 to 40% in AlScN, 37% against 58% in ZnMgO, and 19% against 30% in AlCrN."], "members": [{"member": "Al", "r²SCAN+rVV10": 124.8, "r²SCAN": 177.2, "PBEsol": 189.0, "LDA": 178.3, "HSE06": 230.5}, {"member": "Ga", "r²SCAN+rVV10": 125.1, "r²SCAN": 178.6, "PBEsol": 194.4, "LDA": 183.9, "HSE06": 235.6}, {"member": "In", "r²SCAN+rVV10": 109.1, "r²SCAN": 162.2, "PBEsol": 181.3, "LDA": 170.8, "HSE06": 218.6}, {"member": "Sc", "r²SCAN+rVV10": 98.9, "r²SCAN": 151.9, "PBEsol": 170.0, "LDA": 157.2, "HSE06": 206.2}, {"member": "Y", "r²SCAN+rVV10": 113.5, "r²SCAN": 164.2, "PBEsol": 178.1, "LDA": 168.7, "HSE06": 215.7}, {"member": "La", "r²SCAN+rVV10": 148.6, "r²SCAN": 197.0, "PBEsol": 204.5, "LDA": 198.5, "HSE06": 247.2}], "agreement": {"margin": 2.0, "all methods": {"on_each_member's_sign": {"agree": 6, "disagree": 0}, "on_each_pair's_order": {"agree": 13, "disagree": 1, "too_close_to_tell": 1}}, "r²SCAN against r²SCAN+rVV10": {"on_each_member's_sign": {"agree": 6, "disagree": 0}, "on_each_pair's_order": {"agree": 13, "disagree": 0, "too_close_to_tell": 2}, "mean_difference": 51.8, "mean_absolute_difference_as_percent_of_the_mean_size": 43.2, "mean_absolute_difference_in_changes_between_members_as_percent_of_their_mean_size": 10.8}, "PBEsol against r²SCAN+rVV10": {"on_each_member's_sign": {"agree": 6, "disagree": 0}, "on_each_pair's_order": {"agree": 13, "disagree": 1, "too_close_to_tell": 1}, "mean_difference": 66.2, "mean_absolute_difference_as_percent_of_the_mean_size": 55.2, "mean_absolute_difference_in_changes_between_members_as_percent_of_their_mean_size": 34.7}, "LDA against r²SCAN+rVV10": {"on_each_member's_sign": {"agree": 6, "disagree": 0}, "on_each_pair's_order": {"agree": 13, "disagree": 1, "too_close_to_tell": 1}, "mean_difference": 56.2, "mean_absolute_difference_as_percent_of_the_mean_size": 46.9, "mean_absolute_difference_in_changes_between_members_as_percent_of_their_mean_size": 25.3}, "HSE06 against r²SCAN+rVV10": {"on_each_member's_sign": {"agree": 6, "disagree": 0}, "on_each_pair's_order": {"agree": 13, "disagree": 1, "too_close_to_tell": 1}, "mean_difference": 106.0, "mean_absolute_difference_as_percent_of_the_mean_size": 88.0, "mean_absolute_difference_in_changes_between_members_as_percent_of_their_mean_size": 27.0}}}, {"quantity": "the wurtzite phase's gap, in eV", "methods_and_checks": ["DFT, from structures that the learned potential PET-MAD proposed. Each semilocal functional has its own relaxations, and any other method is a single point on those of r²SCAN+rVV10. The gap counts a defect's level. The nearest checks against measurements follow. The HSE06 gap, against AlScN, AlBN, AlYN and ZnMgO films: 12% off on 13 values (mark 10%); the changes are 39% off; 7 of 8 go the right way. This missed our marks."], "members": [{"member": "Al", "r²SCAN+rVV10": 1.02, "r²SCAN": 1.05, "PBEsol": 0.53, "LDA": 0.62, "HSE06": 2.3}, {"member": "Ga", "r²SCAN+rVV10": 1.11, "r²SCAN": 1.15, "PBEsol": 0.62, "LDA": 0.71, "HSE06": 2.4}, {"member": "In", "r²SCAN+rVV10": 0.94, "r²SCAN": 0.95, "PBEsol": 0.41, "LDA": 0.52, "HSE06": 2.21}, {"member": "Sc", "r²SCAN+rVV10": 1.21, "r²SCAN": 1.19, "PBEsol": 0.65, "LDA": 0.8, "HSE06": 2.5}, {"member": "Y", "r²SCAN+rVV10": 1.33, "r²SCAN": 1.36, "PBEsol": 0.83, "LDA": 0.93, "HSE06": 2.63}, {"member": "La", "r²SCAN+rVV10": 1.42, "r²SCAN": 1.46, "PBEsol": 0.93, "LDA": 1.02, "HSE06": 2.74}], "agreement": {"margin": 0.03, "all methods": {"on_each_member's_sign": {"agree": 6, "disagree": 0}, "on_each_pair's_order": {"agree": 14, "disagree": 0, "too_close_to_tell": 1}}, "r²SCAN against r²SCAN+rVV10": {"on_each_member's_sign": {"agree": 6, "disagree": 0}, "on_each_pair's_order": {"agree": 15, "disagree": 0}, "mean_difference": 0.0217, "mean_absolute_difference_as_percent_of_the_mean_size": 2.4, "mean_absolute_difference_in_changes_between_members_as_percent_of_their_mean_size": 11.4}, "PBEsol against r²SCAN+rVV10": {"on_each_member's_sign": {"agree": 6, "disagree": 0}, "on_each_pair's_order": {"agree": 14, "disagree": 0, "too_close_to_tell": 1}, "mean_difference": -0.51, "mean_absolute_difference_as_percent_of_the_mean_size": 43.5, "mean_absolute_difference_in_changes_between_members_as_percent_of_their_mean_size": 14.0}, "LDA against r²SCAN+rVV10": {"on_each_member's_sign": {"agree": 6, "disagree": 0}, "on_each_pair's_order": {"agree": 15, "disagree": 0}, "mean_difference": -0.405, "mean_absolute_difference_as_percent_of_the_mean_size": 34.6, "mean_absolute_difference_in_changes_between_members_as_percent_of_their_mean_size": 3.8}, "HSE06 against r²SCAN+rVV10": {"on_each_member's_sign": {"agree": 6, "disagree": 0}, "on_each_pair's_order": {"agree": 15, "disagree": 0}, "mean_difference": 1.29, "mean_absolute_difference_as_percent_of_the_mean_size": 110.2, "mean_absolute_difference_in_changes_between_members_as_percent_of_their_mean_size": 9.0}}}, {"quantity": "the barrier to uniform reversal by the layered hexagonal structure, in meV per formula unit", "methods_and_checks": ["DFT, from structures that the learned potential PET-MAD proposed. Each semilocal functional has its own relaxations, and any other method is a single point on those of r²SCAN+rVV10. A barrier is its top over the starting state, so it leaves out the larger climb from any lower structure on the way. Barriers have no measured values. The nearest checks against measurements follow, for r²SCAN+rVV10. The steepest slope of a uniform reversal's energy against its polarisation, in stress-free cells, against alloy films' coercive fields: 4.0 times as large on 9 values (mark 50%). This missed our marks. In clamped AlScN it's 6 times. Films switch by nuclei and moving walls. That slope's relative changes, against those of coercive fields: the changes are 39% off; 12 of 14 go the right way. This met our marks."], "members": [{"member": "Al", "r²SCAN+rVV10": 94.5, "r²SCAN": 105.0, "PBEsol": 105.2, "LDA": 106.1, "HSE06": 115.6}, {"member": "Ga", "r²SCAN+rVV10": 92.6, "r²SCAN": 103.8, "PBEsol": 105.9, "LDA": 106.8, "HSE06": 115.9}, {"member": "In", "r²SCAN+rVV10": 84.6, "r²SCAN": 94.8, "PBEsol": 98.3, "LDA": 100.0, "HSE06": 105.6}, {"member": "Sc", "r²SCAN+rVV10": 78.6, "r²SCAN": 88.6, "PBEsol": 91.8, "LDA": 92.4, "HSE06": 98.6}, {"member": "Y", "note": "Its own record lists a doubt. On the route by the layered hexagonal structure, in r²SCAN+rVV10, r²SCAN, PBEsol and LDA, an atom ends on another site than its own, as when it fills a vacancy. That hop is part of the route's energies and of the charge that it moves.", "r²SCAN+rVV10": 111.0, "r²SCAN": 122.4, "PBEsol": 123.5, "LDA": 125.1, "HSE06": 136.0}, {"member": "La", "r²SCAN+rVV10": 116.4, "r²SCAN": 126.6, "PBEsol": 126.3, "LDA": 129.4, "HSE06": 138.2}], "agreement": {"margin": 2.0, "all methods": {"on_each_member's_sign": {"agree": 6, "disagree": 0}, "on_each_pair's_order": {"agree": 14, "disagree": 0, "too_close_to_tell": 1}}, "r²SCAN against r²SCAN+rVV10": {"on_each_member's_sign": {"agree": 6, "disagree": 0}, "on_each_pair's_order": {"agree": 14, "disagree": 0, "too_close_to_tell": 1}, "mean_difference": 10.6, "mean_absolute_difference_as_percent_of_the_mean_size": 11.0, "mean_absolute_difference_in_changes_between_members_as_percent_of_their_mean_size": 3.8}, "PBEsol against r²SCAN+rVV10": {"on_each_member's_sign": {"agree": 6, "disagree": 0}, "on_each_pair's_order": {"agree": 14, "disagree": 0, "too_close_to_tell": 1}, "mean_difference": 12.2, "mean_absolute_difference_as_percent_of_the_mean_size": 12.7, "mean_absolute_difference_in_changes_between_members_as_percent_of_their_mean_size": 10.2}, "LDA against r²SCAN+rVV10": {"on_each_member's_sign": {"agree": 6, "disagree": 0}, "on_each_pair's_order": {"agree": 14, "disagree": 0, "too_close_to_tell": 1}, "mean_difference": 13.7, "mean_absolute_difference_as_percent_of_the_mean_size": 14.2, "mean_absolute_difference_in_changes_between_members_as_percent_of_their_mean_size": 8.5}, "HSE06 against r²SCAN+rVV10": {"on_each_member's_sign": {"agree": 6, "disagree": 0}, "on_each_pair's_order": {"agree": 14, "disagree": 0, "too_close_to_tell": 1}, "mean_difference": 22.0, "mean_absolute_difference_as_percent_of_the_mean_size": 22.9, "mean_absolute_difference_in_changes_between_members_as_percent_of_their_mean_size": 12.1}}}, {"quantity": "the barrier on the lowest free path found, in meV per formula unit", "methods_and_checks": ["DFT, from structures that the learned potential PET-MAD proposed. Each semilocal functional has its own relaxations, and any other method is a single point on those of r²SCAN+rVV10. A barrier is its top over the starting state, so it leaves out the larger climb from any lower structure on the way. On a free path the rows of atoms needn't reverse in step, so its barrier depends on the cell's size. The main method is r²SCAN+rVV10. The other methods have only the saddle that is highest in the main one. Barriers have no measured values. The nearest checks against measurements follow, for r²SCAN+rVV10. The steepest slope of a uniform reversal's energy against its polarisation, in stress-free cells, against alloy films' coercive fields: 4.0 times as large on 9 values (mark 50%). This missed our marks. In clamped AlScN it's 6 times. Films switch by nuclei and moving walls. That slope's relative changes, against those of coercive fields: the changes are 39% off; 12 of 14 go the right way. This met our marks."], "members": [{"member": "Al", "r²SCAN+rVV10": 52.6, "r²SCAN": 47.7, "PBEsol": 46.3, "LDA": 52.9, "HSE06": 41.4}, {"member": "Ga", "r²SCAN+rVV10": 53.7, "r²SCAN": 48.8, "PBEsol": 47.1, "LDA": 53.8, "HSE06": 42.4}, {"member": "In", "r²SCAN+rVV10": 54.0, "r²SCAN": 48.4, "PBEsol": 46.5, "LDA": 53.6, "HSE06": 40.7}, {"member": "Sc", "r²SCAN+rVV10": 53.7, "r²SCAN": 48.1, "PBEsol": 46.3, "LDA": 53.5, "HSE06": 40.5}, {"member": "Y", "note": "The free path began as the route by the layered hexagonal structure. Its own record lists a doubt. On the route by the layered hexagonal structure, in r²SCAN+rVV10, r²SCAN, PBEsol and LDA, an atom ends on another site than its own, as when it fills a vacancy. That hop is part of the route's energies and of the charge that it moves.", "r²SCAN+rVV10": 55.7, "r²SCAN": 51.1, "PBEsol": 49.6, "LDA": 56.0, "HSE06": 45.0}, {"member": "La", "r²SCAN+rVV10": 54.2, "r²SCAN": 49.1, "PBEsol": 47.7, "LDA": 54.1, "HSE06": 42.8}], "agreement": {"margin": 2.0, "all methods": {"on_each_member's_sign": {"agree": 6, "disagree": 0}, "on_each_pair's_order": {"agree": 1, "disagree": 0, "too_close_to_tell": 14}}, "r²SCAN against r²SCAN+rVV10": {"on_each_member's_sign": {"agree": 6, "disagree": 0}, "on_each_pair's_order": {"agree": 1, "disagree": 0, "too_close_to_tell": 14}, "mean_difference": -5.12, "mean_absolute_difference_as_percent_of_the_mean_size": 9.5, "mean_absolute_difference_in_changes_between_members_as_percent_of_their_mean_size": null}, "PBEsol against r²SCAN+rVV10": {"on_each_member's_sign": {"agree": 6, "disagree": 0}, "on_each_pair's_order": {"agree": 1, "disagree": 0, "too_close_to_tell": 14}, "mean_difference": -6.73, "mean_absolute_difference_as_percent_of_the_mean_size": 12.5, "mean_absolute_difference_in_changes_between_members_as_percent_of_their_mean_size": null}, "LDA against r²SCAN+rVV10": {"on_each_member's_sign": {"agree": 6, "disagree": 0}, "on_each_pair's_order": {"agree": 1, "disagree": 0, "too_close_to_tell": 14}, "mean_difference": 0.0, "mean_absolute_difference_as_percent_of_the_mean_size": 0.4, "mean_absolute_difference_in_changes_between_members_as_percent_of_their_mean_size": null}, "HSE06 against r²SCAN+rVV10": {"on_each_member's_sign": {"agree": 6, "disagree": 0}, "on_each_pair's_order": {"agree": 1, "disagree": 0, "too_close_to_tell": 14}, "mean_difference": -11.9, "mean_absolute_difference_as_percent_of_the_mean_size": 22.0, "mean_absolute_difference_in_changes_between_members_as_percent_of_their_mean_size": null}}}, {"quantity": "the polarisation that reverses by the layered hexagonal structure, in μC/cm²", "methods_and_checks": ["DFT, from structures that the learned potential PET-MAD proposed. Each semilocal functional has its own relaxations, and any other method is a single point on those of r²SCAN+rVV10. The nearest checks against measurements follow, for r²SCAN+rVV10. The polarisation, against the remanent one of AlScN, AlBN, AlYN, AlGdN, GaScN and ZnMgO films: 7% off on 15 values (mark 10%); the changes are 37% off; 6 of 6 go the right way. This met our marks."], "members": [{"member": "Al", "r²SCAN+rVV10": 85.5, "r²SCAN": 84.9, "PBEsol": 85.6, "LDA": 88.2}, {"member": "Ga", "r²SCAN+rVV10": 84.9, "r²SCAN": 84.4, "PBEsol": 85.1, "LDA": 87.7}, {"member": "In", "r²SCAN+rVV10": 82.0, "r²SCAN": 81.7, "PBEsol": 82.9, "LDA": 85.0}, {"member": "Sc", "r²SCAN+rVV10": 81.6, "r²SCAN": 82.0, "PBEsol": 83.2, "LDA": 84.8}, {"member": "Y", "note": "Its own record lists a doubt. On the route by the layered hexagonal structure, in r²SCAN+rVV10, r²SCAN, PBEsol and LDA, an atom ends on another site than its own, as when it fills a vacancy. That hop is part of the route's energies and of the charge that it moves.", "r²SCAN+rVV10": 85.4, "r²SCAN": 84.8, "PBEsol": 85.5, "LDA": 88.1}, {"member": "La", "r²SCAN+rVV10": 84.9, "r²SCAN": 84.4, "PBEsol": 85.3, "LDA": 87.7}], "agreement": {"margin": 0.3, "all methods": {"on_each_member's_sign": {"agree": 6, "disagree": 0}, "on_each_pair's_order": {"agree": 10, "disagree": 0, "too_close_to_tell": 5}}, "r²SCAN against r²SCAN+rVV10": {"on_each_member's_sign": {"agree": 6, "disagree": 0}, "on_each_pair's_order": {"agree": 12, "disagree": 0, "too_close_to_tell": 3}, "mean_difference": -0.35, "mean_absolute_difference_as_percent_of_the_mean_size": 0.6, "mean_absolute_difference_in_changes_between_members_as_percent_of_their_mean_size": 19.9}, "PBEsol against r²SCAN+rVV10": {"on_each_member's_sign": {"agree": 6, "disagree": 0}, "on_each_pair's_order": {"agree": 10, "disagree": 0, "too_close_to_tell": 5}, "mean_difference": 0.55, "mean_absolute_difference_as_percent_of_the_mean_size": 0.7, "mean_absolute_difference_in_changes_between_members_as_percent_of_their_mean_size": 34.0}, "LDA against r²SCAN+rVV10": {"on_each_member's_sign": {"agree": 6, "disagree": 0}, "on_each_pair's_order": {"agree": 12, "disagree": 0, "too_close_to_tell": 3}, "mean_difference": 2.87, "mean_absolute_difference_as_percent_of_the_mean_size": 3.4, "mean_absolute_difference_in_changes_between_members_as_percent_of_their_mean_size": 11.4}}}]}